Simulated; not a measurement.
{"what": "The passage of one Ga atom through monolayer 1H-WS₂ with two neighbouring empty S columns.", "series": ["Metals through monolayer 1H-WS₂ with two neighbouring empty S columns (the metal changes)", "Ga through openings in monolayer 1H-WS₂ (the opening changes)"], "method": "Plane-wave PAW DFT in our DFT code, with a smooth cutoff about 360 eV, Gaussian smearing of 0.01 eV, a dipole correction and a search for lower electronic states at each minimum and top. Structures, and every value that names no other method, are from r²SCAN+rVV10 on Γ alone, at its own lattice constant. The values of HSE06+rVV10, rev-vdW-DF2, RPBE are single points at those structures, and not their own minima or saddles. HSE06's rVV10 has our DFT code's own fitted damping. RPBE has no dispersion. Each value under energies includes the change that r²SCAN+rVV10 gave on a Γ-centred 3×3 k-mesh. The periodic cell is neutral, with one guest, and the sheet free-standing, with no substrate, metal film or field. Energies are static, with no zero-point or thermal terms, and with collinear spin and no spin–orbit coupling.", "search": "The learned potential PET-MAD-S 1.6 proposed the structures: it dropped the atom on up to ten spots of each face (or of one, where they're alike) and put it at 16 random places in the sheet, all within 3.0 Å of the defect's middle, and relaxed 14 ways through, of which 3 had their minima relaxed in DFT. The minima and tops given here were then relaxed in r²SCAN+rVV10, with every atom free and the cell fixed, the tops by a climbing elastic band. The atom was also dropped into the widest channel in r²SCAN+rVV10 itself. The path is the lowest over all those hops, which may be joined through copies by symmetry. Hops that looked far lower than the highest weren't climbed. No path was tried on which the atom stays behind in place of one of the sheet's, so a lower route may exist.", "lab_check": "The barriers are unchecked, as we found no measured one for a metal's passage through a known opening. Against related measurements, mostly on supported sheets or bulk crystals, r²SCAN+rVV10 missed two of our marks. Taking a top under the free atom's energy plus 0.3 eV as passable, it gave 4 of 5 reported outcomes (3 of them inferred with DFT's help), but not the only one that was blocked, Au at bilayer silica. For K on graphene it gave a binding 46% (0.46 eV) stronger, and a height just over 7% lower, than those on graphite, against marks of 25% and 7%. It met our marks on 6 bond lengths in graphene's holes (1.2% off on average; 4 are EXAFS fits of N-doped carbon powders) and on adatoms' sites and magnetism (5 of 6 right, but not Co's site).", "known_errors": "The search can miss a lower path or minimum. A second one, with other random starts and twice the effort, moved 5 of 58 random cases' barriers by over 0.1 eV: one down by 0.4 eV (53%), and four up by 8 to 14%. Another learned potential led DFT to a barrier over 0.1 eV lower in 2 of 27 (by 4 to 5%), and to such a deeper minimum in 1 of 28 (by 7% of its binding). Cells about twice as large moved 10 barriers by 0.05 eV on average (1.5% of their mean, but 45% of the smallest), and their binding energies by up to 7%, though the cases that depend most on the k-mesh weren't among them. In 4 cases VASP, on the same structures, differed by up to 0.02 eV in the barrier (at most 8%) and up to 0.13 eV in the binding energy (29% of that one).", "definitions": "A minimum counts if the guest has pulled none of the sheet's atoms from its place and lies within 3.8 Å of the defect's axis, or else only where no other was found. A landing is the lowest such one that an atom dropped from that side relaxed into, which can lie within the sheet, or at which the proposed paths stopped at over 2.1 Å from the middle on that side, if the way from there has the same top. A barrier is the path's top over that landing, so it leaves out the energy to get away again afterwards. The binding energy is the free atom's and the empty sheet's, less that of the deepest minimum that counts, which needn't lie on the path. A height is over the sheet's middle plane, as that lies about the atom. The solid metal is α-Ga.", "empty_sheet": {"cell": "W27S50", "unstrained_lattice_constant_A": 3.17, "faces_are_alike": true, "widest_straight_channel_radius_to_the_nuclei_A": 1.65, "cell_moment_muB": {"r²SCAN+rVV10": 0.0, "HSE06+rVV10": 0.0, "rev-vdW-DF2": 0.0, "RPBE": 0.0}, "highest_filled_and_lowest_empty_level_from_the_upper_vacuum_eV": {"r²SCAN+rVV10": [-5.85, -5.03], "HSE06+rVV10": [-6.12, -4.89]}, "about": "This is the lowest form that was found from starts near the plain cut. One whose atoms have hopped to other sites could be lower.", "largest_move_as_the_opening_relaxed_A": 0.28}, "free_atom_moment_muB": {"r²SCAN+rVV10": 1.0, "HSE06+rVV10": 1.0, "rev-vdW-DF2": 1.0, "RPBE": 1.0}, "energies": {"barrier_from_above_eV": {"r²SCAN+rVV10": 1.79, "HSE06+rVV10": 1.83, "rev-vdW-DF2": 2.27, "RPBE": 2.53}, "binding_energy_eV": {"r²SCAN+rVV10": 2.63, "HSE06+rVV10": 2.83, "rev-vdW-DF2": 2.51, "RPBE": 1.95}, "top_over_the_free_atom_eV": {"r²SCAN+rVV10": -0.84, "HSE06+rVV10": -0.99, "rev-vdW-DF2": -0.24, "RPBE": 0.59}, "deepest_minimum_over_the_solid_metal_eV": {"r²SCAN+rVV10": 0.4}, "top_over_the_solid_metal_eV": {"r²SCAN+rVV10": 2.19}, "deepest_minimum_over_an_adatom_on_the_perfect_sheet_eV": {"r²SCAN+rVV10": -1.67, "HSE06+rVV10": -1.82, "rev-vdW-DF2": -1.62, "RPBE": -1.65}, "top_over_an_adatom_on_the_perfect_sheet_eV": {"r²SCAN+rVV10": 0.12, "HSE06+rVV10": 0.01, "rev-vdW-DF2": 0.65, "RPBE": 0.89}}, "agreement": {"barrier_from_above": "The 4 functionals span 0.74 eV (41% of r²SCAN+rVV10's value), and agree on the sign.", "binding_energy": "The 4 functionals span 0.88 eV (33% of r²SCAN+rVV10's value), and agree on the sign.", "top_over_the_free_atom": "The 4 functionals span 1.58 eV (188% of r²SCAN+rVV10's value), and differ in sign."}, "rates": {"about": "log₁₀ of the passages a second of an atom at the upper landing, by Arrhenius's law with an assumed, and not calculated, attempt frequency of 10¹³ per second. It leaves out getting away on the far side, and the atom's leaving by easier ways.", "at_100_C": {"r²SCAN+rVV10": -11.2, "HSE06+rVV10": -11.7, "rev-vdW-DF2": -17.7, "RPBE": -21.2, "spread_in_decades": 10.0}, "at_400_C": {"r²SCAN+rVV10": -0.4, "HSE06+rVV10": -0.7, "rev-vdW-DF2": -4.0, "RPBE": -5.9, "spread_in_decades": 5.5}}, "landing_from_above": {"height_A": 2.67, "nearest_neighbours_A": {"S": [2.65], "W": [2.85]}, "guest_hirshfeld_moment_muB": 0.04, "guest_bader_charge_e": 0.41, "largest_move_of_a_sheet_atom_A": 0.15, "cell_moment_muB": {"r²SCAN+rVV10": 1.0, "HSE06+rVV10": 1.0, "rev-vdW-DF2": 1.0, "RPBE": 1.0}, "highest_filled_and_lowest_empty_level_from_the_upper_vacuum_eV": {"r²SCAN+rVV10": [-5.34, -4.87], "HSE06+rVV10": [-5.62, -4.7]}}, "top_of_the_path": {"height_A": 0.0, "nearest_neighbours_A": {"W": [2.3, 2.47, 2.54]}, "guest_hirshfeld_moment_muB": 0.12, "guest_bader_charge_e": 0.36, "sheet_bonds_opened": ["S–W from 2.51 to 4.55 Å", "S–W from 2.51 to 4.55 Å"], "sheet_bonds_made": ["S–W from 3.65 to 2.40 Å", "S–W from 3.65 to 2.40 Å"], "largest_move_of_a_sheet_atom_A": 1.64, "cell_moment_muB": {"r²SCAN+rVV10": 1.0, "HSE06+rVV10": 1.0, "rev-vdW-DF2": 1.0, "RPBE": 1.0}, "highest_filled_and_lowest_empty_level_from_the_upper_vacuum_eV": {"r²SCAN+rVV10": [-5.52, -4.99], "HSE06+rVV10": [-5.79, -4.87]}, "energy_of_bending_the_sheet_alone_eV": 2.06}, "path": {"about": "From above to below, in r²SCAN+rVV10, without the finer mesh. Energies count from the landing from above, and the images' include the smearing's entropy.", "steps": [{"minimum_eV": 0.0, "height_A": 2.67, "nearest_neighbours_A": {"S": [2.65], "W": [2.85]}}, {"hop": "climbed", "top_eV": 1.08, "images_height_A": [2.67, 2.67, 2.04, 2.04, 2.69, 2.74, 2.71, 2.74, 2.8], "images_eV": [0.0, 0.05, 0.57, 0.54, 0.04, 0.19, 0.68, 1.08, 0.91], "images_cell_moment_muB": [1.0, 1.0, 1.0, 1.0, 1.0, 1.0, 1.0, 1.0, 1.0], "its_dips_relaxed": [{"minimum_eV": 0.0, "height_A": 2.67, "nearest_neighbours_A": {"S": [2.65], "W": [2.85]}}]}, {"minimum_eV": 0.91, "height_A": 2.8, "nearest_neighbours_A": {"S": [2.7], "W": [3.06, 3.14]}}, {"hop": "climbed", "top_eV": 1.56, "images_height_A": [2.8, 3.02, 3.35, 3.45, 3.25, 2.92, 2.4, 1.79, 1.43], "images_eV": [0.91, 1.04, 1.39, 1.56, 1.46, 1.23, 0.98, 0.92, 1.07], "images_cell_moment_muB": [1.0, 1.0, 1.0, 1.0, 1.0, 1.0, 1.0, 1.0, 1.0], "its_dips_relaxed": [{"minimum_eV": 0.91, "height_A": 1.88, "nearest_neighbours_A": {"S": [2.33], "W": [2.55]}}]}, {"minimum_eV": 1.07, "height_A": 1.43, "nearest_neighbours_A": {"S": [2.23], "W": [2.43, 2.75, 2.84]}}, {"hop": "climbed", "top_eV": 1.8, "images_height_A": [1.43, 1.06, 0.0, -0.68, -1.27, -1.43], "images_eV": [1.07, 1.07, 1.8, 1.37, 0.97, 1.07], "images_cell_moment_muB": [1.0, 1.0, 1.0, 1.0, 1.0, 1.0], "its_dips_relaxed": [{"minimum_eV": 0.91, "height_A": -1.88, "nearest_neighbours_A": {"S": [2.33], "W": [2.55]}}]}, {"minimum_eV": 1.07, "height_A": -1.43, "nearest_neighbours_A": {"S": [2.23], "W": [2.43, 2.75, 2.84]}}, {"hop": "climbed", "top_eV": 1.54, "images_height_A": [-1.43, -2.14, -2.73, -3.12, -3.33, -3.37, -3.41], "images_eV": [1.07, 0.93, 1.05, 1.54, 1.13, 0.9, 0.37], "images_cell_moment_muB": [1.0, 1.0, 1.0, 1.0, 1.0, 1.0, 1.0], "its_dips_relaxed": [{"minimum_eV": 0.91, "height_A": -1.91, "nearest_neighbours_A": {"S": [2.34], "W": [2.56]}}]}, {"minimum_eV": 0.37, "height_A": -3.41, "nearest_neighbours_A": {"S": [2.67, 2.67, 2.68], "W": [3.41]}}, {"hop": "climbed", "top_eV": 0.66, "images_height_A": [-3.41, -3.54, -3.54, -3.64, -3.5, -3.22, -2.76, -2.7, -2.67], "images_eV": [0.37, 0.54, 0.6, 0.66, 0.5, 0.26, 0.04, 0.03, 0.0], "images_cell_moment_muB": [1.0, 1.0, 1.0, 1.0, 1.0, 1.0, 1.0, 1.0, 1.0]}, {"minimum_eV": 0.0, "height_A": -2.67, "nearest_neighbours_A": {"S": [2.65], "W": [2.85]}}], "crosses_this_far_from_the_axis_A": 2.8, "higher_paths_tops_eV": [2.07, 2.07]}, "structures": {"about": "Cartesian positions in Å, from r²SCAN+rVV10, of the guest and of 24 of the sheet's atoms about its way.", "cell": [[14.265, 8.236, 0.0], [-14.265, 8.236, 0.0], [0.0, 0.0, 17.0]], "empty": ["W 3.91 -3.17 0.00", "W 2.15 -0.56 0.00", "S 3.81 -1.35 1.55", "S 3.81 -1.35 -1.55", "W 5.47 -0.45 0.00", "W -0.69 -0.40 0.00", "W -2.21 2.18 0.00", "S -2.34 4.01 1.55", "S -2.34 4.01 -1.55", "W 0.59 2.14 0.00", "S 2.17 1.25 1.56", "S 2.17 1.25 -1.56", "W -0.79 4.97 0.00", "S 0.74 3.97 1.55", "S 0.74 3.97 -1.55", "W 3.87 2.24 0.00", "S 5.49 1.37 1.55", "S 5.49 1.37 -1.55", "W 2.35 4.97 0.00", "S 3.93 4.07 1.55", "S 3.93 4.07 -1.55", "W 0.79 -3.00 0.00", "S -2.14 -1.23 1.59", "S -2.14 -1.23 -1.59"], "landing_from_above": ["Ga 0.19 0.11 2.69", "W 3.91 -3.16 0.01", "W 2.18 -0.52 0.01", "S 3.84 -1.34 1.56", "S 3.82 -1.34 -1.55", "W 5.49 -0.45 0.00", "W -0.74 -0.43 0.04", "W -2.19 2.15 0.02", "S -2.33 4.00 1.56", "S -2.32 3.99 -1.54", "W 0.64 2.15 0.01", "S 2.26 1.31 1.57", "S 2.20 1.27 -1.54", "W -0.78 4.97 0.01", "S 0.76 3.99 1.56", "S 0.75 3.98 -1.55", "W 3.91 2.26 -0.01", "S 5.52 1.38 1.55", "S 5.50 1.37 -1.57", "W 2.35 4.98 0.00", "S 3.95 4.09 1.55", "S 3.94 4.08 -1.57", "W 0.77 -2.97 0.02", "S -2.26 -1.31 1.59", "S -2.20 -1.27 -1.58"], "top_of_the_path": ["Ga 2.37 1.56 0.00", "W 3.94 -3.19 0.00", "W 2.05 -0.96 0.00", "S 3.80 -1.32 1.57", "S 3.80 -1.32 -1.57", "W 5.48 -0.38 0.00", "W -0.53 -0.80 0.00", "W -2.38 2.52 0.00", "S -2.40 4.23 1.61", "S -2.40 4.23 -1.61", "W 0.00 2.26 0.00", "S 0.73 0.48 1.60", "S 0.73 0.48 -1.60", "W -0.81 5.07 0.00", "S 0.71 3.95 1.55", "S 0.71 3.95 -1.55", "W 4.44 2.57 0.00", "S 5.70 1.41 1.61", "S 5.70 1.41 -1.61", "W 2.43 4.93 0.00", "S 4.07 4.25 1.62", "S 4.07 4.25 -1.62", "W 0.83 -3.25 0.00", "S -2.20 -1.33 1.59", "S -2.20 -1.33 -1.59"]}, "run_times": ["relaxation with r²SCAN+rVV10 in our DFT code (3 atoms): 5 s on 8 vCPUs (AMD EPYC).", "starting structures, relaxed by the learned potential PET-MAD-S 1.6 (77 atoms): 58 s on 4 vCPUs (AMD EPYC).", "r²SCAN+rVV10 relaxations in our DFT code, with searches for lower electronic states, 31 runs (77 to 78 atoms): 67 to 409 s each on 16 vCPUs (AMD EPYC, Intel Xeon).", "a search for resting places and paths, by the learned potential PET-MAD-S 1.6 (78 atoms): 1,843 s on 8 vCPUs (AMD EPYC).", "r²SCAN+rVV10 climbing elastic band in our DFT code, with a search for lower electronic states at its top, 8 runs (78 atoms): 354 to 5,104 s each on 16 vCPUs (AMD EPYC, AMD EPYC 9755, Intel Xeon).", "single points in our DFT code, with searches for lower electronic states, by r²SCAN+rVV10, rev-vdW-DF2, RPBE, 4 runs (1 to 78 atoms): 283 to 1,135 s each on 16 vCPUs (AMD EPYC, Intel Xeon).", "HSE06+rVV10 single point in our DFT code, started from r²SCAN+rVV10's, with searches for lower electronic states, 2 runs (78 atoms): 23 to 25 s each on one H100.", "single points in our DFT code, with searches for lower electronic states, by r²SCAN+rVV10 (77 atoms): 359 s on 16 vCPUs (Intel Xeon).", "HSE06+rVV10 single point in our DFT code, started from r²SCAN+rVV10's, with searches for lower electronic states, 2 runs (1 to 77 atoms): 25 to 44 s each on one H200.", "r²SCAN+rVV10 relaxation of the solid metal in our DFT code (4 atoms): 23 s on 8 vCPUs (AMD EPYC)."]}